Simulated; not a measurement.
{"formula": "KTl2TbBr6", "space_group": "R3", "property": "orbital make-up of the electronic states", "method": {"name": "r²SCAN+rVV10, with Löwdin's projections of the states", "program": "our DFT code", "known_error": "In our tests on 61 crystals, our DFT code and VASP agreed within 0.05 eV on a centre and 1 point on a share nine times in ten, but another choice of orbitals often changes a share by 10 to 60% of itself, and typically moves a centre by 0.1 eV, or by 0.3 for an early metal's d and 0.7 for a metal's p."}, "notes": ["Our DFT code projects the states on free atoms' orbitals, made orthogonal by Löwdin's method, and our own script averages over energy, so counts and shares are approximate.", "A shell's centre is the mean energy of the middle 80% of its filled states, over all its element's atoms, and its marks are the means around their 10% and 90% points. Its count includes its share of the bonds, so a formally empty shell has one too.", "Energies are from the valence-band top, and states are counted down to −17 eV. A shell may have gaps between its marks, so its centre is a mean and needn't be a level. Weight in a distant band can pull a mark far out, and the centre too.", "The shares of the highest filled and the lowest empty state are means over any states that are degenerate with them. Those within 0.3 eV can differ, since a flatter band nearby can outweigh that state.", "The rest of the states lies in shells that aren't named, such as most elements' outer s, or in no orbital, as between the atoms. Most metals' empty p shells aren't projected on, so their neighbours' counts and shares take in part of that weight.", "The d shell of Tb is wide enough to take in part of the neighbours' states, so its weight in the filled states can be too high.", "These states are calculated without spin–orbit coupling, which would split Br 4p and Tl 6p.", "The remaining notes are on the crystal's structure and ground state.", "Tb is calculated as trivalent, with its 4f electrons held in the core, so their moment and levels are left out. Its PAW file is pslibrary's, regenerated with an added f projector that was set by agreement with VASP.", "The gap in r²SCAN+rVV10 is usually too narrow, but the 4f levels that are left out, above all Pr's and Tb's, can really lie inside a wide gap, and make the real one narrower still.", "With spin–orbit coupling a gap in r²SCAN+rVV10 is usually too narrow, so it needn't be nearer the real one than the gap without.", "The ground state's values with spin–orbit coupling are our DFT code's without it, plus the changes that VASP finds in r²SCAN, since our DFT code can't add it with our PAW files that hold 4f electrons in the core."], "caution": "The crystal's structure or ground state is in some doubt; see the notes after the results.", "values": {"filled_shells": {"K 3p": {"electrons_per_atom": 6.0, "centre_eV": -11.99, "lower_mark_eV": -12.2, "upper_mark_eV": -11.9}, "Tl 6s": {"electrons_per_atom": 2.0, "centre_eV": -3.16, "lower_mark_eV": -4.2, "upper_mark_eV": -0.2}, "Tl 6p": {"electrons_per_atom": 0.8, "centre_eV": null, "lower_mark_eV": null, "upper_mark_eV": -0.9}, "Tb 5d": {"electrons_per_atom": 1.7, "centre_eV": null, "lower_mark_eV": null, "upper_mark_eV": -1.1}, "Br 4p": {"electrons_per_atom": 5.4, "centre_eV": -1.34, "lower_mark_eV": -2.5, "upper_mark_eV": -0.4}}, "shares_within_0.3_eV_of_the_valence_band_top_percent": {"Br 4p": 75, "Tl 6s": 21, "Tb 5d": 2, "Tl 6p": 1, "the rest": 1}, "shares_within_0.3_eV_of_the_conduction_band_bottom_percent": {"Tl 6p": 44, "Tb 5d": 41, "Br 4p": 6, "the rest": 9}, "shares_of_the_highest_filled_state_percent": {"Br 4p": 74, "Tl 6s": 23, "Tl 6p": 1, "Tb 5d": 1, "the rest": 1}, "shares_of_the_lowest_empty_state_percent": {"Tl 6p": 64, "Tb 5d": 17, "Br 4p": 4, "the rest": 15}}, "structure": {"cell": {"a": 8.137, "c": 19.076}, "sites": [["K", "3a", 0, 0, 0], ["Tl", "3a", 0, 0, 0.2185], ["Tl", "3a", 0, 0, 0.733], ["Tb", "3a", 0, 0, 0.5103], ["Br", "9b", 0.022, 0.7403, 0.6018], ["Br", "9b", 0.076, 0.3505, 0.0999]], "relaxed_in": "r²SCAN+rVV10", "starting_structure": "a calculated one from the Alexandria database"}, "ground_state": {"method": "r²SCAN+rVV10", "program": "our DFT code", "energy_above_hull_meV_per_atom": 35, "magnetic_order_without_4f_moments": "none"}, "notes_on_the_results": {"notes": ["Part of Tl 6p lies far down, among the s bands, which pull its lower mark down to −13.6 eV, and can pull its centre too, which comes out at −3.40 eV, so neither is given as a value.", "Part of Tb 5d lies far down, among the s bands, which pull its lower mark down to −13.0 eV, and can pull its centre too, which comes out at −2.99 eV, so neither is given as a value.", "The highest energy at which K 3p holds most of the states is −11.90 eV, and the next band begins 2.20 eV above that.", "The remaining notes are on the crystal's structure and ground state.", "The ground state's band edges weren't searched for again with spin–orbit coupling, so its gap with that may be too wide."]}, "run_times": {"this_property": ["Our DFT code, r²SCAN+rVV10 single point with density of states (10 atoms, 4×4×4 k-mesh, 9×9×9 k-mesh for the density of states): 37 s on 16 vCPUs (AMD EPYC)."]}}